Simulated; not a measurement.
{"formula": "IrHgIn3", "space_group": "Pm-3m", "property": "plasma frequency and Fermi velocity", "method": {"name": "r²SCAN", "program": "The DFT code and BoltzTraP2 26.3.1", "known_error": "In our tests on 28 metals, its plasma frequencies missed the measured ones by 13% in the median and were mostly too high, most of all in the magnets Fe and FeSn, at 1.7 and 2.6 times the measured."}, "notes": ["BoltzTraP2 interpolated the bands from 70 irreducible k-points. The sums over the Fermi surface are at 300 K, without spin–orbit coupling. The plasma frequency is Drude's, unscreened. All electrons are taken to have one mean free path λ, which isn't calculated. Correlations that make electrons heavier are left out."], "structure": {"cell": {"a": 5.169}, "sites": [["Ir", "1a", 0, 0, 0], ["Hg", "1b", 0.5, 0.5, 0.5], ["In", "3d", 0.5, 0, 0]], "relaxed_in": "r²SCAN", "starting_structure": "a calculated one from the Open Quantum Materials Database"}, "values": {"plasma_frequency_eV": 2.8, "rms_fermi_velocity_1e5_m_per_s": 5.84, "resistivity_times_mean_free_path_1e-16_ohm_m2": 43.8}, "ground_state": {"method": "r²SCAN", "program": "dft", "energy_above_hull_meV_per_atom": 0, "magnetic_order": "none"}, "notes_on_the_results": {"notes": ["On their own k-mesh, these sums have 0.24 states per eV and atom at the Fermi level."]}, "run_times": {"this_property": ["r²SCAN single point with band energies, 3 runs (5 atoms, 500 k-points): from 11 s (bands at 35 k-points) to 25 s (bands at 320 k-points) on 4 vCPUs (Intel Xeon), summing to 50 s.", "BoltzTraP2, band interpolation and Boltzmann transport, 2 runs (5 atoms, 4 bands): 6 s (70 irreducible k-points) and 8 s (35 irreducible k-points) on 4 vCPUs (Intel Xeon).", "Together these used 4.3 vCPU-minutes."]}}